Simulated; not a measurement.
{"formula": "C13H14Cl2N2O2RuS", "space_group": "P-1", "property": "effective masses", "method": {"name": "r²SCAN+rVV10 without spin–orbit coupling or phonons, as the bare bands' conductivity masses, averaged over each edge's carriers at 300 K", "program": "The DFT code and BoltzTraP2 26.3.1"}, "notes": ["A carrier's mass is the harmonic mean over directions.", "The distance to the next band is the least at one k-point, among the states within 0.1 eV of the edge.", "A density-of-states mass gives the effective density of states at 300 K, and can lie under the conductivity mass where a band isn't parabolic.", "Values are capped at 50 mₑ. A heavier mass is only rough, and the interpolation's noise can make it far too light.", "Coordinates of k are in the reciprocal axes of the conventional cell.", "The remaining notes are on the crystal's structure and ground state.", "In a crystal of molecules, the gap in r²SCAN+rVV10 was typically 35 to 45% narrower than by G₀W₀ in our tests."], "caution": "Some of these results are doubtful; see the notes after them.", "structure": {"cell": {"a": 8.443, "b": 8.888, "c": 11.766, "alpha": 98.97, "beta": 95.79, "gamma": 114.81}, "sites": [["N", "2i", 0.0216, 0.2384, 0.2372], ["N", "2i", 0.318, 0.8427, 0.8836], ["H", "2i", -0.0249, 0.8598, 0.3774], ["H", "2i", 0.0092, 0.6848, 0.4138], ["H", "2i", 0.0489, 0.4703, 0.3212], ["H", "2i", 0.0552, 0.4204, 0.9822], ["H", "2i", 0.1209, 0.7925, 0.3075], ["H", "2i", 0.1643, 0.8802, 0.0838], ["H", "2i", 0.174, 0.1542, 0.4464], ["H", "2i", 0.3366, 0.1385, 0.147], ["H", "2i", 0.3721, 0.62, 0.3151], ["H", "2i", 0.3653, 0.5096, 0.9546], ["H", "2i", 0.3713, 0.1569, 0.3964], ["H", "2i", 0.3825, 0.2401, 0.5461], ["H", "2i", 0.4605, 0.2967, 0.8665], ["H", "2i", 0.5202, 0.4457, 0.2306], ["Ru", "2i", 0.2469, 0.8912, 0.7592], ["C", "2i", 0.0272, 0.8425, 0.0928], ["C", "2i", 0.0258, 0.0371, 0.8564], ["C", "2i", 0.0692, 0.8062, 0.3877], ["C", "2i", 0.0962, 0.1419, 0.1873], ["C", "2i", 0.0953, 0.3268, 0.9424], ["C", "2i", 0.1194, 0.4047, 0.2819], ["C", "2i", 0.2031, 0.0866, 0.8425], ["C", "2i", 0.2768, 0.2164, 0.1839], ["C", "2i", 0.2702, 0.3768, 0.9273], ["C", "2i", 0.2988, 0.4847, 0.2796], ["C", "2i", 0.2977, 0.1449, 0.4682], ["C", "2i", 0.3241, 0.2571, 0.878], ["C", "2i", 0.3789, 0.3883, 0.2306], ["O", "2i", 0.159, 0.9479, 0.6093], ["O", "2i", 0.3746, 0.807, 0.9634], ["S", "2i", 0.2531, 0.9435, 0.5018], ["Cl", "2i", 0.2557, 0.6484, 0.6237], ["Cl", "2i", 0.4575, 0.9282, 0.2602]], "relaxed_in": "r²SCAN+rVV10", "starting_structure": "a measured one from the Crystallography Open Database"}, "values": {"electron_mass_mₑ": 16, "electron_masses_by_direction_mₑ": {"at 7° from a": 9.3, "at 9° from [111]": 15, "at 25° from [01−1]": "over 50"}, "electron_density_of_states_mass_mₑ": 9.8, "effective_density_of_conduction_states_at_300_K_per_cm3": 7.7e+20, "conduction_bottom_at": "zone-boundary point k = (0.5, 0, −0.5)", "distance_to_the_next_conduction_band_eV": 0.01, "hole_mass_mₑ": "over 50", "hole_masses_by_direction_mₑ": {"at 3° from [110]": 36, "at 8° from [1−10]": "over 50", "at 8° from the normal to the ab plane": "over 50"}, "hole_density_of_states_mass_mₑ": 18, "effective_density_of_valence_states_at_300_K_per_cm3": 2e+21, "valence_top_at": "zone-boundary point k = (0.5, 0, 0)", "distance_to_the_next_valence_band_eV": 0.0}, "ground_state": {"method": "r²SCAN+rVV10", "program": "dft", "energy_above_hull_meV_per_atom": 301, "magnetic_order": "none"}, "notes_on_the_results": {"notes": ["Electrons, whose edge lies at the zone-boundary point k = (0.5, 0, −0.5): 9.31 mₑ at 7° from a, 15.4 at 9° from [111] and 81 at 25° from [01−1], with a harmonic mean of 16.2. Their density-of-states mass, with all bands and valleys, is 9.77 mₑ. At the edge's own wavevector, the next band lies 0.15 eV higher. Among the states within 0.1 eV of the edge, that vertical distance falls to about 0.01 eV.", "The valence band comes within 0.02 eV of its top at the zone-boundary point k = (0.5, 0, −0.5) too.", "Holes, whose edge lies at the zone-boundary point k = (0.5, 0, 0): 36.1 mₑ at 3° from [110], 270 at 8° from [1−10] and 740 at 8° from the normal to the ab plane, with a harmonic mean of 91. Their band comes within 0.02 eV of that edge at the zone-boundary point k = (0.5, 0, −0.5), where the gap counts as direct. Their density-of-states mass, with all bands and valleys, is 18.3 mₑ. At the edge's own wavevector, the next band lies 0.04 eV lower. Among the states within 0.1 eV of the edge, that vertical distance falls to zero.", "HSE06 puts the valence top at zone-boundary point k = (0.5, −0.5, 0), so the holes' masses may differ from these."], "on_the_method": {"known_error": "We have no test on crystals of molecules or on bands as narrow as its electrons' and holes', whose masses depend strongly on the functional, and whose real carriers often hop as small polarons."}}, "run_times": {"this_property": ["r²SCAN+rVV10 single point with band energies, 6 runs (70 atoms, 18 k-points): from 15 s (bands at 7 k-points) to 2.8 min (bands at 320 k-points) on 16 vCPUs, summing to 5.8 min.", "BoltzTraP2, band interpolation and Boltzmann transport (70 atoms, 7 bands, 185 irreducible k-points): 5 s on 4 vCPUs (AMD EPYC).", "Together these used 92 vCPU-minutes."]}}